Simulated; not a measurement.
{"formula": "YCo2CmO6", "space_group": "Pmc2_1", "property": "orbital make-up of the electronic states", "method": {"name": "r²SCAN+U (U = 2.3 eV on Co), with Löwdin's projections of the states", "program": "our DFT code", "known_error": "In our tests on eleven compounds of Cr to Ni, VASP's U, which acts on other orbitals than our DFT code's, gave the d states 1 to 9 points more of the valence edge, in one made the lowest empty state another band's, and moved the d states' centre up by up to 0.4 eV and the anion's p down by up to 0.6 in the five where those were compared, while another choice of orbitals often changes a share by 10 to 60% of itself."}, "notes": ["Our DFT code projects the states on free atoms' orbitals, made orthogonal by Löwdin's method, and our own script averages over energy, so counts and shares are approximate.", "A shell's centre is the mean energy of the middle 80% of its filled states, over all its element's atoms, and its marks are the means around their 10% and 90% points. Its count includes its share of the bonds, so a formally empty shell has one too.", "What a shell has below the lowest energy that is counted, as in the 2s bands of N, O and F, is left out, so its count can be short.", "Energies are from the valence-band top, and states are counted down to −12 eV. A shell may have gaps between its marks, so its centre is a mean and needn't be a level. Weight in a distant band can pull a mark far out, and the centre too.", "The U lowers the filled states of the shell that it acts on and raises the empty ones, so these figures depend on its size.", "In reality the 5f states of Cm are much changed by spin–orbit coupling and by correlation, which are left out, so their figures are only a rough guide.", "The shares of the highest filled and the lowest empty state are means over any states that are degenerate with them. Those within 0.3 eV can differ, since a flatter band nearby can outweigh that state.", "The rest of the states lies in shells that aren't named, such as most elements' outer s, or in no orbital, as between the atoms. Most metals' empty p shells aren't projected on, so their neighbours' counts and shares take in part of that weight.", "The d shells of Y and Cm are wide enough to take in part of the neighbours' states, so their weight in the filled states can be too high.", "The remaining notes are on the crystal's structure and ground state.", "Nearly all the compounds of Cm from which the hull is built are copies of like elements' compounds, so a missing competing phase is likelier than usual.", "In our tests on oxides, the gap in r²SCAN with a U missed measured ones by 0.5 eV on average, and was about as often too wide as too narrow.", "With spin–orbit coupling a gap in r²SCAN+U is usually too narrow, so it needn't be nearer the real one than the gap without.", "r²SCAN+U can choose the wrong magnetic order, or give one to a crystal that really has none."], "caution": "The crystal's structure or ground state is in some doubt; see the notes after the results.", "structure": {"cell": {"a": 7.485, "b": 5.241, "c": 5.417}, "sites": [["Y", "2a", 0, 0.2348, 0], ["Co", "4c", 0.2455, 0.2512, 0.4381], ["Cm", "2b", 0.5, 0.2629, 0.8829], ["O", "2a", 0, 0.3449, 0.4108], ["O", "2b", 0.5, 0.1706, 0.4531], ["O", "4c", 0.1973, 0.0474, 0.7319], ["O", "4c", 0.2886, 0.4506, 0.1425]], "relaxed_in": "r²SCAN+U (U = 2.3 eV on Co)", "starting_structure": "a guess, made by putting other elements into another crystal's structure, with its cell estimated from like compounds, by learned potentials and a fit to DFT's volumes"}, "values": {"filled_shells": {"Y 4d": {"electrons_per_atom": 1.1, "centre_eV": -3.58, "lower_mark_eV": -5.8, "upper_mark_eV": -1.3}, "Co 3d": {"electrons_per_atom": 7.1, "centre_eV": -3.1, "lower_mark_eV": -5.4, "upper_mark_eV": -1.0}, "Cm 6d": {"electrons_per_atom": 1.2, "centre_eV": -3.63, "lower_mark_eV": -5.8, "upper_mark_eV": -1.1}, "Cm 5f": {"electrons_per_atom": 7.1, "centre_eV": -0.75, "lower_mark_eV": -2.2, "upper_mark_eV": -0.2}, "O 2p": {"electrons_per_atom": 4.9, "centre_eV": -3.15, "lower_mark_eV": -5.6, "upper_mark_eV": -1.0}}, "shares_within_0.3_eV_of_the_valence_band_top_percent": {"Cm 5f": 63, "O 2p": 28, "Co 3d": 5, "Cm 6d": 1, "the rest": 1}, "shares_within_0.3_eV_of_the_conduction_band_bottom_percent": {"Co 3d": 82, "O 2p": 12, "the rest": 5}, "shares_of_the_highest_filled_state_percent": {"Cm 5f": 61, "O 2p": 31, "Co 3d": 4, "Cm 6d": 1, "the rest": 2}, "shares_of_the_lowest_empty_state_percent": {"Co 3d": 84, "O 2p": 11, "the rest": 5}}, "ground_state": {"method": "r²SCAN+U", "program": "our DFT code", "energy_above_hull_meV_per_atom": 28, "magnetic_order": "antiferromagnetic"}, "notes_on_the_results": {"notes": ["The remaining notes are on the crystal's structure and ground state.", "One compound that might be among its lowest competing phases, Co₃Cm₄O₁₀ (structure by analogy, space group P2_1/c, with 68 atoms in its primitive cell), went uncalculated, so the energy above the hull may be too low."]}, "run_times": {"this_property": ["Our DFT code, r²SCAN+U single point with density of states (20 atoms, 100 k-points, 880-point k-mesh for the density of states, spin-polarised): 6.5 min on 16 vCPUs (Intel Xeon)."]}}